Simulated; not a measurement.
{"formula": "Tl6At5Br", "space_group": "C2/m", "property": "relaxed structure and formation energy", "method": {"name": "r²SCAN+rVV10", "program": "our DFT code", "known_error": "On compounds with a large volume per atom in our tests, it missed measured formation enthalpies by 0.06 eV per atom and volumes by 1.7% on average."}, "notes": ["A learned potential took the relaxation's first steps, and DFT finished it. No distortion of lower symmetry was looked for, except any that an order of spins or orbitals brings, so the crystal may be unstable against one.", "The values with spin–orbit coupling rest on a further run, with no atom moved. All the others leave it out. In our tests on six compounds, our DFT code and VASP differed by 0.01 eV per atom on average in the coupling's effect on the formation energy.", "The hull is built from a list of measured and predicted phases of these elements, in the same method. Most of those were relaxed by a learned potential and then loosely by DFT, which in a few left the potential's cell as it was.", "A label such as Tl1 counts that element's sites, in the structure's order.", "Our list of phases has no other structure of this formula, so none was compared.", "Nearly all the compounds of At from which the hull is built are copies of like elements' compounds, so a missing competing phase is likelier than usual.", "Spin–orbit coupling, left out unless a result names it, is strong in At. In our r²SCAN tests it raised four astatides' formation energies by 0.2 eV per At atom, lowered KAtF₄'s by as much, and narrowed the astatides' gaps by up to 0.9 eV.", "Astatine has no stable isotope, so this crystal is radioactive.", "Without spin–orbit coupling, the gap in r²SCAN+rVV10 of a halide of Tl or Pb is typically about 10% too narrow.", "With spin–orbit coupling a gap in r²SCAN+rVV10 is usually too narrow, so it needn't be nearer the real one than the gap without."], "structure": {"cell": {"a": 8.519, "b": 14.873, "c": 8.546, "beta": 109.8}, "sites": [["Tl", "4i", 0.2687, 0, 0.7508], ["Tl", "8j", 0.236, 0.3411, 0.7372], ["At", "2a", 0, 0, 0], ["At", "4g", 0, 0.3226, 0], ["At", "4h", 0, 0.1619, 0.5], ["Br", "2d", 0, 0.5, 0.5]], "relaxed_in": "r²SCAN+rVV10", "before_relaxation": {"source": "a guess, made by putting other elements into another crystal's structure, with its cell estimated from like compounds, by learned potentials and a fit to DFT's volumes", "space_group": "C2/m", "cell": {"a": 8.709, "b": 15.116, "c": 8.712, "beta": 109.56}, "sites": [["Tl", "4i", 0.278, 0, 0.7535], ["Tl", "8j", 0.2303, 0.3437, 0.7323], ["At", "2a", 0, 0, 0], ["At", "4g", 0, 0.3164, 0], ["At", "4h", 0, 0.1576, 0.5], ["Br", "2d", 0, 0.5, 0.5]]}}, "values": {"formation_energy_eV_per_atom": -0.621, "energy_above_hull_meV_per_atom": 24, "band_gap_eV": 1.84, "gap_is_direct": true, "least_direct_gap_eV": 1.84, "density_g_per_cm3": 7.68, "volume_Å3_per_atom": 42.45, "magnetic_order": "none", "formation_energy_with_spin_orbit_eV_per_atom": -0.492, "band_gap_with_spin_orbit_eV": 1.21, "least_direct_gap_with_spin_orbit_eV": 1.22, "dimensions_of_bonding": 3, "is_polar": false, "nearest_neighbours_Å": {"Tl–Br": 3.31, "Tl–At": 3.5}, "neighbours": {"Tl1": "1 Br at 3.37 Å and 5 At (2 at 3.51, 2 at 3.54 and 1 at 3.62 Å) [TlBrAt₅ octahedron, angles 87 to 96°]", "Tl2": "1 Br at 3.31 Å and 5 At (3 at 3.50, 1 at 3.53 and 1 at 3.55 Å) [TlBrAt₅ octahedron, angles 85 to 95°]", "At1": "6 Tl (4 at 3.50 and 2 at 3.62 Å)", "At2": "6 Tl (2 at 3.50, 2 at 3.54 and 2 at 3.55 Å)", "At3": "6 Tl (2 at 3.50, 2 at 3.51 and 2 at 3.53 Å)", "Br": "6 Tl (4 at 3.31 and 2 at 3.37 Å)"}, "lowest_mixture_of_other_formulas": [{"formula": "TlAt", "space_group": "Cmcm", "share_of_atoms": 0.833, "formation_energy_eV_per_atom": -0.584, "structure_is_by_analogy": true}, {"formula": "TlBr", "space_group": "Pm-3m", "share_of_atoms": 0.167, "formation_energy_eV_per_atom": -0.954, "structure_is_from": "the Materials Project"}], "energy_above_that_mixture_meV_per_atom": 24}, "notes_on_the_results": {"notes": ["The formation energy is relative to hcp Tl, solid At₂ (a calculated form, as the solid has never been made) and solid Br₂.", "The relaxed crystal is itself among the listed phases, one built by analogy with a form of Tl₆I₅Br.", "No moments survive from a start with parallel spins.", "The band gap is direct, at Γ. The valence bands are as high at the zone-boundary point k = (0, 1, 0), to within 0.01 eV. Here k is in the reciprocal axes of the conventional cell."]}, "run_times": {"relaxation_and_ground_state": ["The learned potential PET-MAD, first guess at the structure, which DFT may not use (12 atoms): 13 s on 4 vCPUs (AMD EPYC).", "Our DFT code, r²SCAN+rVV10 single point (12 atoms, 3×3×3 k-mesh, spin-polarised): 32 s on 16 vCPUs (Intel Xeon).", "Our DFT code, r²SCAN+rVV10 single point (12 atoms, 18 k-points): 43 s on 4 vCPUs (Intel Xeon).", "Our DFT code, r²SCAN+rVV10 relaxation, unconverged (12 atoms, 3×3×3 k-mesh, 30 steps): 8.8 min on 16 vCPUs (Intel Xeon).", "Our DFT code, r²SCAN+rVV10 relaxation, 2 runs (12 atoms, 2 steps): 39 s (3×3×3 k-mesh) and 73 s (100 k-points) on 16 vCPUs (Intel Xeon).", "Our DFT code, r²SCAN+rVV10 single point with band energies, 2 runs (12 atoms, 3×3×3 k-mesh): 15 s (bands at 75 k-points) and 24 s (bands at 37 k-points) on 16 vCPUs.", "Our DFT code, r²SCAN+rVV10+SOC single point with band energies, 2 runs (12 atoms, 18 k-points): 2.3 min (bands at 8 k-points) and 36 min (with a search for the band edges over many further k-points) on 16 vCPUs (Intel Xeon).", "Together these used 13 vCPU-hours."]}}